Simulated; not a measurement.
{"material": "amorphous B₀.₇Ca₀.₃O₁.₃₅ on GaN", "family": "amorphous insulators on GaN and silicon carbide", "design": {"channel": "GaN", "host": "B", "guest": "Ca", "share": 0.3, "nitrogen": 0}, "what": "one periodic stack of amorphous B₀.₇Ca₀.₃O₁.₃₅ and GaN(0001), with two interfaces", "formula": "Ca17Ga120B40H18N120O86", "method": "Quenched from the melt with the learned potential PET-MAD, and partly relaxed in r²SCAN with the channel's inner planes held. The barriers use this stack's line-up, HSE06 edges for the channel, and dielectric-dependent PBE0 edges for the vibrating glass. The channel is two mirrored halves, whose backs are capped with hydrogen and face each other across a gap.", "check_against_measurements": {"summary": "Barriers for holes were compared with 18 photoemission values from three groups, mostly of simple oxides on GaN. A change of insulator within one group's values was 0.63 eV off, against 1.03 eV for predicting no change, but among the metal oxides alone it was hardly better than predicting no change. Barriers for electrons failed the same check (1.6 eV off, no better than no change), and oxynitrides, the interface's own dipole and the other properties are unchecked.", "properties": {"barrier for holes": {"bar": "missed, with an error in a change of 0.63 eV, where 0.5 was allowed and predicting no change gives 1.03", "least_change_taken_as_resolved": "0.65 eV"}}, "failed": {"barrier for electrons": "an error in a change of 1.63 eV, against a bar of 0.50 and 1.60 for predicting no change"}}, "known_limit": "Against 12 measured cases on GaN and SiC, ten of this method's conduction edges were within about 0.8 eV, as often high as low. MgO's was about 3 eV too low, and that of an oxide of Al and Ti 1.5 eV too high. So a change in the barrier for electrons between insulators was no better than predicting none.", "caveats": ["By our own rule, a cell is partly crystallised if its cations' strongest Bragg peak is over half a perfect crystal's. Glassy ones have 0.15 to 0.4 of it, and some lie between.", "The hybrid's gaps of these glasses can miss those of real films by about 2 eV either way. Silica's is 9.9 eV against a measured 8.9 (Afanas'ev and Stesmans, 2000), and MgO's barriers on GaN are 2.3 eV for holes and 0.1 for electrons, against a measured 1.2 and 2.8 (Supardan and colleagues, 2019)."], "quench_ps": 13.8, "partly_crystallised": false, "strongest_bragg_peak_of_the_cations": 0.123, "barriers_ev": {"electrons": 4.013, "holes": 1.121}, "r2scan_gap_at_one_k_point_ev": 1.407, "largest_force_left_ev_angstrom": 0.113, "structure_from_learned_potential": {"lattice_angstrom": [[9.567, 5.524, 0.0], [-9.567, 5.524, 0.0], [0.0, 0.0, 49.627]], "sites_fractional": [["Ga", 0.9965, 0.496, 0.5645], ["Ga", 0.1619, 0.8399, 0.5662], ["Ga", 0.0006, 0.9976, 0.5614], ["Ga", 0.1614, 0.3278, 0.5636], ["Ga", 0.3302, 0.6658, 0.5675], ["Ga", 0.3365, 0.1695, 0.5632], ["Ga", 0.4983, 0.4948, 0.5646], ["Ga", 0.6638, 0.8277, 0.5653], ["Ga", 0.5005, 0.9982, 0.5647], ["Ga", 0.6664, 0.336, 0.5651], ["Ga", 0.8339, 0.6652, 0.5656], ["Ga", 0.8287, 0.1575, 0.5642], ["N", 0.165, 0.6699, 0.5545], ["N", 0.3346, 0.9998, 0.5527], ["N", 0.1677, 0.1679, 0.5508], ["N", 0.3285, 0.499, 0.5535], ["N", 0.4968, 0.829, 0.5531], ["N", 0.5024, 0.3339, 0.5506], ["N", 0.6638, 0.6624, 0.5528], ["N", 0.8302, 0.9951, 0.5517], ["N", 0.6674, 0.1672, 0.5529], ["N", 0.8338, 0.4989, 0.5522], ["N", 0.9976, 0.8299, 0.5507], ["N", 0.9943, 0.3256, 0.552], ["Ga", 0.167, 0.6679, 0.5139], ["Ga", 0.3333, 0.9996, 0.5131], ["Ga", 0.1673, 0.1674, 0.512], ["Ga", 0.3331, 0.5006, 0.5134], ["Ga", 0.4994, 0.8323, 0.5134], ["Ga", 0.5008, 0.3338, 0.5122], ["Ga", 0.6667, 0.666, 0.5133], ["Ga", 0.8325, 0.9993, 0.5124], ["Ga", 0.6668, 0.1674, 0.513], ["Ga", 0.8332, 0.5001, 0.513], ["Ga", 0.9998, 0.8319, 0.5123], ["Ga", 0.9991, 0.3321, 0.5125], ["N", 0.0, 0.5, 0.5001], ["N", 0.1667, 0.8333, 0.5001], ["N", 0.0, 0.0, 0.5001], ["N", 0.1667, 0.3333, 0.5001], ["N", 0.3333, 0.6667, 0.5001], ["N", 0.3333, 0.1667, 0.5001], ["N", 0.5, 0.5, 0.5001], ["N", 0.6667, 0.8333, 0.5001], ["N", 0.5, 0.0, 0.5001], ["N", 0.6667, 0.3333, 0.5001], ["N", 0.8333, 0.6667, 0.5001], ["N", 0.8333, 0.1667, 0.5001], ["Ga", 0.0, 0.5, 0.4607], ["Ga", 0.1667, 0.8333, 0.4607], ["Ga", 0.0, 0.0, 0.4607], ["Ga", 0.1667, 0.3333, 0.4607], ["Ga", 0.3333, 0.6667, 0.4607], ["Ga", 0.3333, 0.1667, 0.4607], ["Ga", 0.5, 0.5, 0.4607], ["Ga", 0.6667, 0.8333, 0.4607], ["Ga", 0.5, 0.0, 0.4607], ["Ga", 0.6667, 0.3333, 0.4607], ["Ga", 0.8333, 0.6667, 0.4607], ["Ga", 0.8333, 0.1667, 0.4607], ["N", 0.1667, 0.6667, 0.4478], ["N", 0.3333, 1.0, 0.4478], ["N", 0.1667, 0.1667, 0.4478], ["N", 0.3333, 0.5, 0.4478], ["N", 0.5, 0.8333, 0.4478], ["N", 0.5, 0.3333, 0.4478], ["N", 0.6667, 0.6667, 0.4478], ["N", 0.8333, 1.0, 0.4478], ["N", 0.6667, 0.1667, 0.4478], ["N", 0.8333, 0.5, 0.4478], ["N", 0.0, 0.8333, 0.4478], ["N", 1.0, 0.3333, 0.4478], ["Ga", 0.1667, 0.6667, 0.4084], ["Ga", 0.3333, 1.0, 0.4084], ["Ga", 0.1667, 0.1667, 0.4084], ["Ga", 0.3333, 0.5, 0.4084], ["Ga", 0.5, 0.8333, 0.4084], ["Ga", 0.5, 0.3333, 0.4084], ["Ga", 0.6667, 0.6667, 0.4084], ["Ga", 0.8333, 1.0, 0.4084], ["Ga", 0.6667, 0.1667, 0.4084], ["Ga", 0.8333, 0.5, 0.4084], ["Ga", 0.0, 0.8333, 0.4084], ["Ga", 1.0, 0.3333, 0.4084], ["N", 0.0, 0.5, 0.3955], ["N", 0.1667, 0.8333, 0.3955], ["N", 0.0, 0.0, 0.3955], ["N", 0.1667, 0.3333, 0.3955], ["N", 0.3333, 0.6667, 0.3955], ["N", 0.3333, 0.1667, 0.3955], ["N", 0.5, 0.5, 0.3955], ["N", 0.6667, 0.8333, 0.3955], ["N", 0.5, 0.0, 0.3955], ["N", 0.6667, 0.3333, 0.3955], ["N", 0.8333, 0.6667, 0.3955], ["N", 0.8333, 0.1667, 0.3955], ["Ga", 0.0, 0.5, 0.356], ["Ga", 0.1667, 0.8333, 0.356], ["Ga", 0.0, 0.0, 0.356], ["Ga", 0.1667, 0.3333, 0.356], ["Ga", 0.3333, 0.6667, 0.356], ["Ga", 0.3333, 0.1667, 0.356], ["Ga", 0.5, 0.5, 0.356], ["Ga", 0.6667, 0.8333, 0.356], ["Ga", 0.5, 0.0, 0.356], ["Ga", 0.6667, 0.3333, 0.356], ["Ga", 0.8333, 0.6667, 0.356], ["Ga", 0.8333, 0.1667, 0.356], ["N", 0.1667, 0.6667, 0.3431], ["N", 0.3333, 1.0, 0.3431], ["N", 0.1667, 0.1667, 0.3431], ["N", 0.3333, 0.5, 0.3431], ["N", 0.5, 0.8333, 0.3431], ["N", 0.5, 0.3333, 0.3431], ["N", 0.6667, 0.6667, 0.3431], ["N", 0.8333, 1.0, 0.3431], ["N", 0.6667, 0.1667, 0.3431], ["N", 0.8333, 0.5, 0.3431], ["N", 0.0, 0.8333, 0.3431], ["N", 1.0, 0.3333, 0.3431], ["H", 0.3333, 1.0, 0.3226], ["H", 0.1667, 0.1667, 0.3226], ["H", 0.3333, 0.5, 0.3226], ["H", 0.5, 0.8333, 0.3226], ["H", 0.6667, 0.6667, 0.3226], ["H", 0.6667, 0.1667, 0.3226], ["H", 0.8333, 0.5, 0.3226], ["H", 0.0, 0.8333, 0.3226], ["H", 1.0, 0.3333, 0.3226], ["Ga", 0.9996, 0.4968, 0.9979], ["Ga", 0.1603, 0.828, 0.9985], ["Ga", 0.9959, 0.0005, 0.9996], ["Ga", 0.1721, 0.3394, 0.0009], ["Ga", 0.337, 0.663, 0.9996], ["Ga", 0.3343, 0.165, 0.0064], ["Ga", 0.5063, 0.5006, 0.0012], ["Ga", 0.6742, 0.8362, 0.0005], ["Ga", 0.5061, 0.0016, 0.9988], ["Ga", 0.6672, 0.3361, 0.9986], ["Ga", 0.8375, 0.6705, 0.9997], ["Ga", 0.828, 0.1655, 0.0014], ["N", 0.1687, 0.664, 0.0117], ["N", 0.333, 0.9951, 0.011], ["N", 0.1666, 0.167, 0.0119], ["N", 0.3393, 0.4996, 0.0142], ["N", 0.5027, 0.8328, 0.0118], ["N", 0.4998, 0.3309, 0.0141], ["N", 0.6712, 0.6688, 0.0135], ["N", 0.8341, 0.0034, 0.0143], ["N", 0.6643, 0.1705, 0.0134], ["N", 0.8356, 0.5009, 0.0122], ["N", 0.0023, 0.8391, 0.0134], ["N", 0.0004, 0.3311, 0.0125], ["Ga", 0.1665, 0.6654, 0.0514], ["Ga", 0.3332, 0.9969, 0.0523], ["Ga", 0.1647, 0.1665, 0.0527], ["Ga", 0.3345, 0.5004, 0.0528], ["Ga", 0.5005, 0.8329, 0.0517], ["Ga", 0.502, 0.3347, 0.0533], ["Ga", 0.6681, 0.6675, 0.0524], ["Ga", 0.8333, 0.0003, 0.0528], ["Ga", 0.6663, 0.1677, 0.0523], ["Ga", 0.8341, 0.5002, 0.0516], ["Ga", 0.0001, 0.8339, 0.0522], ["Ga", 0.9996, 0.3335, 0.052], ["N", 0.0, 0.5, 0.0652], ["N", 0.1667, 0.8333, 0.0652], ["N", 0.0, 0.0, 0.0652], ["N", 0.1667, 0.3333, 0.0652], ["N", 0.3333, 0.6667, 0.0652], ["N", 0.3333, 0.1667, 0.0652], ["N", 0.5, 0.5, 0.0652], ["N", 0.6667, 0.8333, 0.0652], ["N", 0.5, 0.0, 0.0652], ["N", 0.6667, 0.3333, 0.0652], ["N", 0.8333, 0.6667, 0.0652], ["N", 0.8333, 0.1667, 0.0652], ["Ga", 0.0, 0.5, 0.1047], ["Ga", 0.1667, 0.8333, 0.1047], ["Ga", 0.0, 0.0, 0.1047], ["Ga", 0.1667, 0.3333, 0.1047], ["Ga", 0.3333, 0.6667, 0.1047], ["Ga", 0.3333, 0.1667, 0.1047], ["Ga", 0.5, 0.5, 0.1047], ["Ga", 0.6667, 0.8333, 0.1047], ["Ga", 0.5, 0.0, 0.1047], ["Ga", 0.6667, 0.3333, 0.1047], ["Ga", 0.8333, 0.6667, 0.1047], ["Ga", 0.8333, 0.1667, 0.1047], ["N", 0.1667, 0.6667, 0.1176], ["N", 0.3333, 1.0, 0.1176], ["N", 0.1667, 0.1667, 0.1176], ["N", 0.3333, 0.5, 0.1176], ["N", 0.5, 0.8333, 0.1176], ["N", 0.5, 0.3333, 0.1176], ["N", 0.6667, 0.6667, 0.1176], ["N", 0.8333, 1.0, 0.1176], ["N", 0.6667, 0.1667, 0.1176], ["N", 0.8333, 0.5, 0.1176], ["N", 0.0, 0.8333, 0.1176], ["N", 1.0, 0.3333, 0.1176], ["Ga", 0.1667, 0.6667, 0.157], ["Ga", 0.3333, 1.0, 0.157], ["Ga", 0.1667, 0.1667, 0.157], ["Ga", 0.3333, 0.5, 0.157], ["Ga", 0.5, 0.8333, 0.157], ["Ga", 0.5, 0.3333, 0.157], ["Ga", 0.6667, 0.6667, 0.157], ["Ga", 0.8333, 1.0, 0.157], ["Ga", 0.6667, 0.1667, 0.157], ["Ga", 0.8333, 0.5, 0.157], ["Ga", 0.0, 0.8333, 0.157], ["Ga", 1.0, 0.3333, 0.157], ["N", 0.0, 0.5, 0.1699], ["N", 0.1667, 0.8333, 0.1699], ["N", 0.0, 0.0, 0.1699], ["N", 0.1667, 0.3333, 0.1699], ["N", 0.3333, 0.6667, 0.1699], ["N", 0.3333, 0.1667, 0.1699], ["N", 0.5, 0.5, 0.1699], ["N", 0.6667, 0.8333, 0.1699], ["N", 0.5, 0.0, 0.1699], ["N", 0.6667, 0.3333, 0.1699], ["N", 0.8333, 0.6667, 0.1699], ["N", 0.8333, 0.1667, 0.1699], ["Ga", 0.0, 0.5, 0.2093], ["Ga", 0.1667, 0.8333, 0.2093], ["Ga", 0.0, 0.0, 0.2093], ["Ga", 0.1667, 0.3333, 0.2093], ["Ga", 0.3333, 0.6667, 0.2093], ["Ga", 0.3333, 0.1667, 0.2093], ["Ga", 0.5, 0.5, 0.2093], ["Ga", 0.6667, 0.8333, 0.2093], ["Ga", 0.5, 0.0, 0.2093], ["Ga", 0.6667, 0.3333, 0.2093], ["Ga", 0.8333, 0.6667, 0.2093], ["Ga", 0.8333, 0.1667, 0.2093], ["N", 0.1667, 0.6667, 0.2222], ["N", 0.3333, 1.0, 0.2222], ["N", 0.1667, 0.1667, 0.2222], ["N", 0.3333, 0.5, 0.2222], ["N", 0.5, 0.8333, 0.2222], ["N", 0.5, 0.3333, 0.2222], ["N", 0.6667, 0.6667, 0.2222], ["N", 0.8333, 1.0, 0.2222], ["N", 0.6667, 0.1667, 0.2222], ["N", 0.8333, 0.5, 0.2222], ["N", 0.0, 0.8333, 0.2222], ["N", 1.0, 0.3333, 0.2222], ["H", 0.3333, 1.0, 0.2428], ["H", 0.1667, 0.1667, 0.2428], ["H", 0.3333, 0.5, 0.2428], ["H", 0.5, 0.8333, 0.2428], ["H", 0.6667, 0.6667, 0.2428], ["H", 0.6667, 0.1667, 0.2428], ["H", 0.8333, 0.5, 0.2428], ["H", 0.0, 0.8333, 0.2428], ["H", 1.0, 0.3333, 0.2428], ["O", 0.1694, 0.9021, 0.6021], ["B", 0.4042, 0.6293, 0.679], ["B", 0.9188, 0.96, 0.8996], ["B", 0.3803, 0.3803, 0.7772], ["O", 0.9096, 0.8817, 0.7676], ["O", 0.7216, 0.8464, 0.9643], ["O", 0.1995, 0.3701, 0.9639], ["O", 0.6822, 0.0823, 0.9232], ["B", 0.2919, 0.387, 0.9093], ["B", 0.6549, 0.0987, 0.6124], ["O", 0.5256, 0.0109, 0.602], ["O", 0.9876, 0.4524, 0.962], ["O", 0.3165, 0.1353, 0.7326], ["O", 0.1665, 0.7705, 0.6668], ["Ca", 0.9883, 0.2482, 0.9384], ["B", 0.3732, 0.3305, 0.6101], ["O", 0.3686, 0.3431, 0.8949], ["O", 0.4626, 0.4637, 0.6012], ["O", 0.3539, 0.4904, 0.9282], ["Ca", 0.921, 0.8245, 0.8387], ["O", 0.6564, 0.363, 0.6009], ["O", 0.9256, 0.3908, 0.9168], ["Ca", 0.2328, 0.9821, 0.69], ["O", 0.545, 0.3084, 0.6432], ["Ca", 0.4543, 0.5988, 0.8377], ["O", 0.9813, 0.1064, 0.8992], ["B", 0.9606, 0.4878, 0.9363], ["O", 0.8384, 0.8983, 0.9236], ["O", 0.7912, 0.1441, 0.9646], ["B", 0.9925, 0.7045, 0.9529], ["O", 0.4526, 0.0325, 0.7194], ["O", 0.1653, 0.526, 0.7768], ["B", 0.0796, 0.2239, 0.8828], ["O", 0.0608, 0.7349, 0.7793], ["B", 0.8952, 0.8852, 0.7072], ["O", 0.0254, 0.9387, 0.7106], ["B", 0.0608, 0.4037, 0.852], ["O", 0.9507, 0.4278, 0.8467], ["O", 0.4821, 0.0168, 0.8491], ["O", 0.5346, 0.6432, 0.8843], ["O", 0.6543, 0.9711, 0.8302], ["Ca", 0.0931, 0.2033, 0.8207], ["O", 0.8474, 0.684, 0.6011], ["O", 0.5452, 0.5002, 0.9656], ["Ca", 0.2188, 0.6367, 0.7366], ["O", 0.8415, 0.9601, 0.6368], ["B", 0.6122, 0.4402, 0.9506], ["B", 0.6263, 0.2924, 0.6243], ["O", 0.6532, 0.154, 0.7705], ["O", 0.0241, 0.0095, 0.5975], ["O", 0.635, 0.4802, 0.9246], ["B", 0.6651, 0.0771, 0.9514], ["O", 0.6841, 0.2061, 0.6286], ["O", 0.42, 0.8471, 0.7481], ["O", 0.3809, 0.6933, 0.6994], ["O", 0.2223, 0.8463, 0.7293], ["B", 0.9331, 0.6432, 0.7774], ["Ca", 0.7998, 0.2841, 0.8813], ["B", 0.567, 0.9557, 0.8537], ["O", 0.5625, 0.281, 0.7256], ["O", 0.8702, 0.6891, 0.9635], ["O", 0.3397, 0.2077, 0.5988], ["O", 0.6946, 0.7759, 0.8294], ["B", 0.4454, 0.1544, 0.7263], ["B", 0.0479, 0.669, 0.657], ["O", 0.0036, 0.6676, 0.6313], ["Ca", 0.1685, 0.6643, 0.8141], ["B", 0.3028, 0.6132, 0.63], ["B", 0.9838, 0.5124, 0.6956], ["B", 0.9022, 0.5269, 0.8489], ["B", 0.8736, 0.6589, 0.627], ["O", 0.8088, 0.5485, 0.7749], ["O", 0.4133, 0.3749, 0.8487], ["O", 0.4513, 0.5388, 0.6804], ["B", 0.0898, 0.4305, 0.6127], ["O", 0.92, 0.8807, 0.8803], ["O", 0.2772, 0.397, 0.7901], ["O", 0.0025, 0.4587, 0.6002], ["O", 0.7794, 0.4718, 0.8622], ["O", 0.123, 0.7963, 0.9627], ["O", 0.6579, 0.0367, 0.8774], ["B", 0.2762, 0.5265, 0.7878], ["O", 0.0046, 0.2731, 0.8653], ["O", 0.7667, 0.8334, 0.7035], ["O", 0.1175, 0.3214, 0.6035], ["O", 0.0091, 0.4818, 0.7179], ["O", 0.6457, 0.3482, 0.9625], ["O", 0.3591, 0.6254, 0.9641], ["B", 0.3618, 0.9083, 0.7332], ["B", 0.1574, 0.2716, 0.6279], ["B", 0.3279, 0.1607, 0.804], ["O", 0.4047, 0.1273, 0.8205], ["O", 0.2933, 0.3232, 0.6327], ["O", 0.3829, 0.6447, 0.7988], ["B", 0.3205, 0.3055, 0.8677], ["O", 0.1558, 0.3348, 0.9033], ["O", 0.6782, 0.8322, 0.6024], ["B", 0.4396, 0.1936, 0.6595], ["O", 0.407, 0.0609, 0.6542], ["Ca", 0.3214, 0.8743, 0.6321], ["O", 0.7721, 0.0816, 0.6041], ["O", 0.3731, 0.2231, 0.6785], ["B", 0.7479, 0.9177, 0.8285], ["O", 0.887, 0.0074, 0.8243], ["O", 0.0486, 0.1772, 0.6426], ["O", 0.3389, 0.8897, 0.8115], ["O", 0.537, 0.0106, 0.9624], ["O", 0.9785, 0.6521, 0.837], ["O", 0.972, 0.019, 0.9629], ["O", 0.7881, 0.6372, 0.6473], ["O", 0.6657, 0.8405, 0.7633], ["O", 0.959, 0.5429, 0.6721], ["Ca", 0.6062, 0.482, 0.8814], ["Ca", 0.4246, 0.3726, 0.7121], ["B", 0.985, 0.0344, 0.6389], ["O", 0.1893, 0.088, 0.7999], ["B", 0.7655, 0.952, 0.6146], ["O", 0.1879, 0.4779, 0.8416], ["B", 0.6301, 0.9855, 0.903], ["O", 0.7474, 0.0945, 0.7294], ["O", 0.5628, 0.8434, 0.9073], ["O", 0.4874, 0.8036, 0.8614], ["B", 0.4024, 0.0046, 0.8272], ["Ca", 0.5172, 0.8816, 0.7899], ["O", 0.1715, 0.498, 0.6348], ["O", 0.9804, 0.6187, 0.9316], ["Ca", 0.5736, 0.562, 0.6428], ["O", 0.1794, 0.2085, 0.8648], ["B", 0.5271, 0.76, 0.8838], ["B", 0.788, 0.8608, 0.7663], ["Ca", 0.5933, 0.8654, 0.7193], ["B", 0.8485, 0.923, 0.951], ["Ca", 0.136, 0.9585, 0.7573], ["B", 0.0894, 0.9542, 0.6124], ["O", 0.4123, 0.2849, 0.7895], ["O", 0.4525, 0.4481, 0.7557], ["O", 0.3308, 0.6793, 0.6052], ["O", 0.3967, 0.6732, 0.6504], ["B", 0.7026, 0.1299, 0.7493], ["Ca", 0.6181, 0.3474, 0.7675], ["B", 0.3002, 0.4959, 0.9533], ["Ca", 0.5989, 0.6721, 0.9325], ["O", 0.0675, 0.9693, 0.6397]]}, "structure_after_r2scan": {"lattice_angstrom": [[9.567, 5.524, 0.0], [-9.567, 5.524, 0.0], [0.0, 0.0, 49.627]], "sites_fractional": [["Ga", 0.9974, 0.4965, 0.5651], ["Ga", 0.1628, 0.8393, 0.5672], ["Ga", 0.0016, 0.9976, 0.5621], ["Ga", 0.1625, 0.3285, 0.5638], ["Ga", 0.3304, 0.6675, 0.5685], ["Ga", 0.3376, 0.169, 0.5631], ["Ga", 0.5008, 0.4964, 0.5661], ["Ga", 0.6635, 0.8269, 0.5653], ["Ga", 0.5012, 0.9982, 0.565], ["Ga", 0.6673, 0.335, 0.5651], ["Ga", 0.8306, 0.664, 0.5663], ["Ga", 0.8292, 0.1575, 0.5643], ["N", 0.1655, 0.6702, 0.5546], ["N", 0.3345, 0.9987, 0.5529], ["N", 0.1684, 0.1681, 0.551], ["N", 0.3298, 0.5003, 0.5542], ["N", 0.4965, 0.8291, 0.5532], ["N", 0.5037, 0.3352, 0.5509], ["N", 0.6621, 0.6624, 0.5523], ["N", 0.8317, 0.9951, 0.5519], ["N", 0.6676, 0.166, 0.5526], ["N", 0.8349, 0.4998, 0.5525], ["N", 0.9976, 0.8289, 0.5516], ["N", 0.995, 0.3261, 0.5522], ["Ga", 0.1672, 0.6681, 0.5143], ["Ga", 0.3332, 0.9991, 0.5133], ["Ga", 0.1672, 0.1674, 0.5122], ["Ga", 0.3337, 0.5011, 0.5139], ["Ga", 0.4991, 0.8321, 0.5136], ["Ga", 0.5011, 0.3345, 0.5125], ["Ga", 0.666, 0.6658, 0.5133], ["Ga", 0.8327, 0.9991, 0.5126], ["Ga", 0.6667, 0.1671, 0.5131], ["Ga", 0.8336, 0.5006, 0.5134], ["Ga", 0.9997, 0.8315, 0.5128], ["Ga", 0.9991, 0.3323, 0.5127], ["N", 0.0, 0.5, 0.5001], ["N", 0.1667, 0.8333, 0.5001], ["N", 0.0, 0.0, 0.5001], ["N", 0.1667, 0.3333, 0.5001], ["N", 0.3333, 0.6667, 0.5001], ["N", 0.3333, 0.1667, 0.5001], ["N", 0.5, 0.5, 0.5001], ["N", 0.6667, 0.8333, 0.5001], ["N", 0.5, 0.0, 0.5001], ["N", 0.6667, 0.3333, 0.5001], ["N", 0.8333, 0.6667, 0.5001], ["N", 0.8333, 0.1667, 0.5001], ["Ga", 0.0, 0.5, 0.4607], ["Ga", 0.1667, 0.8333, 0.4607], ["Ga", 0.0, 0.0, 0.4607], ["Ga", 0.1667, 0.3333, 0.4607], ["Ga", 0.3333, 0.6667, 0.4607], ["Ga", 0.3333, 0.1667, 0.4607], ["Ga", 0.5, 0.5, 0.4607], ["Ga", 0.6667, 0.8333, 0.4607], ["Ga", 0.5, 0.0, 0.4607], ["Ga", 0.6667, 0.3333, 0.4607], ["Ga", 0.8333, 0.6667, 0.4607], ["Ga", 0.8333, 0.1667, 0.4607], ["N", 0.1667, 0.6667, 0.4478], ["N", 0.3333, 1.0, 0.4478], ["N", 0.1667, 0.1667, 0.4478], ["N", 0.3333, 0.5, 0.4478], ["N", 0.5, 0.8333, 0.4478], ["N", 0.5, 0.3333, 0.4478], ["N", 0.6667, 0.6667, 0.4478], ["N", 0.8333, 1.0, 0.4478], ["N", 0.6667, 0.1667, 0.4478], ["N", 0.8333, 0.5, 0.4478], ["N", 0.0, 0.8333, 0.4478], ["N", 1.0, 0.3333, 0.4478], ["Ga", 0.1667, 0.6667, 0.4084], ["Ga", 0.3333, 1.0, 0.4084], ["Ga", 0.1667, 0.1667, 0.4084], ["Ga", 0.3333, 0.5, 0.4084], ["Ga", 0.5, 0.8333, 0.4084], ["Ga", 0.5, 0.3333, 0.4084], ["Ga", 0.6667, 0.6667, 0.4084], ["Ga", 0.8333, 1.0, 0.4084], ["Ga", 0.6667, 0.1667, 0.4084], ["Ga", 0.8333, 0.5, 0.4084], ["Ga", 0.0, 0.8333, 0.4084], ["Ga", 1.0, 0.3333, 0.4084], ["N", 0.0, 0.5, 0.3955], ["N", 0.1667, 0.8333, 0.3955], ["N", 0.0, 0.0, 0.3955], ["N", 0.1667, 0.3333, 0.3955], ["N", 0.3333, 0.6667, 0.3955], ["N", 0.3333, 0.1667, 0.3955], ["N", 0.5, 0.5, 0.3955], ["N", 0.6667, 0.8333, 0.3955], ["N", 0.5, 0.0, 0.3955], ["N", 0.6667, 0.3333, 0.3955], ["N", 0.8333, 0.6667, 0.3955], ["N", 0.8333, 0.1667, 0.3955], ["Ga", 0.0, 0.5, 0.356], ["Ga", 0.1667, 0.8333, 0.356], ["Ga", 0.0, 0.0, 0.356], ["Ga", 0.1667, 0.3333, 0.356], ["Ga", 0.3333, 0.6667, 0.356], ["Ga", 0.3333, 0.1667, 0.356], ["Ga", 0.5, 0.5, 0.356], ["Ga", 0.6667, 0.8333, 0.356], ["Ga", 0.5, 0.0, 0.356], ["Ga", 0.6667, 0.3333, 0.356], ["Ga", 0.8333, 0.6667, 0.356], ["Ga", 0.8333, 0.1667, 0.356], ["N", 0.1667, 0.6667, 0.3431], ["N", 0.3333, 1.0, 0.3431], ["N", 0.1667, 0.1667, 0.3431], ["N", 0.3333, 0.5, 0.3431], ["N", 0.5, 0.8333, 0.3431], ["N", 0.5, 0.3333, 0.3431], ["N", 0.6667, 0.6667, 0.3431], ["N", 0.8333, 1.0, 0.3431], ["N", 0.6667, 0.1667, 0.3431], ["N", 0.8333, 0.5, 0.3431], ["N", 0.0, 0.8333, 0.3431], ["N", 1.0, 0.3333, 0.3431], ["H", 0.3333, 1.0, 0.3226], ["H", 0.1667, 0.1667, 0.3226], ["H", 0.3333, 0.5, 0.3226], ["H", 0.5, 0.8333, 0.3226], ["H", 0.6667, 0.6667, 0.3226], ["H", 0.6667, 0.1667, 0.3226], ["H", 0.8333, 0.5, 0.3226], ["H", 0.0, 0.8333, 0.3226], ["H", 1.0, 0.3333, 0.3226], ["Ga", 0.9988, 0.4988, 0.9976], ["Ga", 0.1602, 0.8298, 0.9986], ["Ga", 0.9955, 0.0018, 0.9992], ["Ga", 0.1714, 0.341, 0.0008], ["Ga", 0.3368, 0.6646, 0.9997], ["Ga", 0.3345, 0.1669, 0.0061], ["Ga", 0.5058, 0.5024, 0.0013], ["Ga", 0.6748, 0.8379, 0.9999], ["Ga", 0.5063, 0.0034, 0.9989], ["Ga", 0.6669, 0.3389, 0.9983], ["Ga", 0.8375, 0.6727, 0.9999], ["Ga", 0.8275, 0.1669, 0.0015], ["N", 0.1684, 0.6654, 0.0117], ["N", 0.3332, 0.9969, 0.0111], ["N", 0.1664, 0.1686, 0.0118], ["N", 0.3389, 0.5009, 0.0143], ["N", 0.5034, 0.8345, 0.0118], ["N", 0.4999, 0.3328, 0.0141], ["N", 0.6713, 0.6709, 0.0135], ["N", 0.8341, 0.0048, 0.0142], ["N", 0.6643, 0.1732, 0.0134], ["N", 0.8355, 0.5029, 0.0123], ["N", 0.0026, 0.8413, 0.0136], ["N", 1.0, 0.3332, 0.0124], ["Ga", 0.1663, 0.6656, 0.0513], ["Ga", 0.3332, 0.9972, 0.0521], ["Ga", 0.1645, 0.1666, 0.0524], ["Ga", 0.3344, 0.5005, 0.0527], ["Ga", 0.5008, 0.8331, 0.0515], ["Ga", 0.5021, 0.3349, 0.0531], ["Ga", 0.6682, 0.668, 0.0523], ["Ga", 0.8331, 0.0003, 0.0527], ["Ga", 0.6662, 0.1682, 0.0522], ["Ga", 0.834, 0.5004, 0.0515], ["Ga", 1.0, 0.8342, 0.0521], ["Ga", 0.9995, 0.3338, 0.0519], ["N", 0.0, 0.5, 0.0652], ["N", 0.1667, 0.8333, 0.0652], ["N", 0.0, 0.0, 0.0652], ["N", 0.1667, 0.3333, 0.0652], ["N", 0.3333, 0.6667, 0.0652], ["N", 0.3333, 0.1667, 0.0652], ["N", 0.5, 0.5, 0.0652], ["N", 0.6667, 0.8333, 0.0652], ["N", 0.5, 0.0, 0.0652], ["N", 0.6667, 0.3333, 0.0652], ["N", 0.8333, 0.6667, 0.0652], ["N", 0.8333, 0.1667, 0.0652], ["Ga", 0.0, 0.5, 0.1047], ["Ga", 0.1667, 0.8333, 0.1047], ["Ga", 0.0, 0.0, 0.1047], ["Ga", 0.1667, 0.3333, 0.1047], ["Ga", 0.3333, 0.6667, 0.1047], ["Ga", 0.3333, 0.1667, 0.1047], ["Ga", 0.5, 0.5, 0.1047], ["Ga", 0.6667, 0.8333, 0.1047], ["Ga", 0.5, 0.0, 0.1047], ["Ga", 0.6667, 0.3333, 0.1047], ["Ga", 0.8333, 0.6667, 0.1047], ["Ga", 0.8333, 0.1667, 0.1047], ["N", 0.1667, 0.6667, 0.1176], ["N", 0.3333, 1.0, 0.1176], ["N", 0.1667, 0.1667, 0.1176], ["N", 0.3333, 0.5, 0.1176], ["N", 0.5, 0.8333, 0.1176], ["N", 0.5, 0.3333, 0.1176], ["N", 0.6667, 0.6667, 0.1176], ["N", 0.8333, 1.0, 0.1176], ["N", 0.6667, 0.1667, 0.1176], ["N", 0.8333, 0.5, 0.1176], ["N", 0.0, 0.8333, 0.1176], ["N", 1.0, 0.3333, 0.1176], ["Ga", 0.1667, 0.6667, 0.157], ["Ga", 0.3333, 1.0, 0.157], ["Ga", 0.1667, 0.1667, 0.157], ["Ga", 0.3333, 0.5, 0.157], ["Ga", 0.5, 0.8333, 0.157], ["Ga", 0.5, 0.3333, 0.157], ["Ga", 0.6667, 0.6667, 0.157], ["Ga", 0.8333, 1.0, 0.157], ["Ga", 0.6667, 0.1667, 0.157], ["Ga", 0.8333, 0.5, 0.157], ["Ga", 0.0, 0.8333, 0.157], ["Ga", 1.0, 0.3333, 0.157], ["N", 0.0, 0.5, 0.1699], ["N", 0.1667, 0.8333, 0.1699], ["N", 0.0, 0.0, 0.1699], ["N", 0.1667, 0.3333, 0.1699], ["N", 0.3333, 0.6667, 0.1699], ["N", 0.3333, 0.1667, 0.1699], ["N", 0.5, 0.5, 0.1699], ["N", 0.6667, 0.8333, 0.1699], ["N", 0.5, 0.0, 0.1699], ["N", 0.6667, 0.3333, 0.1699], ["N", 0.8333, 0.6667, 0.1699], ["N", 0.8333, 0.1667, 0.1699], ["Ga", 0.0, 0.5, 0.2093], ["Ga", 0.1667, 0.8333, 0.2093], ["Ga", 0.0, 0.0, 0.2093], ["Ga", 0.1667, 0.3333, 0.2093], ["Ga", 0.3333, 0.6667, 0.2093], ["Ga", 0.3333, 0.1667, 0.2093], ["Ga", 0.5, 0.5, 0.2093], ["Ga", 0.6667, 0.8333, 0.2093], ["Ga", 0.5, 0.0, 0.2093], ["Ga", 0.6667, 0.3333, 0.2093], ["Ga", 0.8333, 0.6667, 0.2093], ["Ga", 0.8333, 0.1667, 0.2093], ["N", 0.1667, 0.6667, 0.2222], ["N", 0.3333, 1.0, 0.2222], ["N", 0.1667, 0.1667, 0.2222], ["N", 0.3333, 0.5, 0.2222], ["N", 0.5, 0.8333, 0.2222], ["N", 0.5, 0.3333, 0.2222], ["N", 0.6667, 0.6667, 0.2222], ["N", 0.8333, 1.0, 0.2222], ["N", 0.6667, 0.1667, 0.2222], ["N", 0.8333, 0.5, 0.2222], ["N", 0.0, 0.8333, 0.2222], ["N", 1.0, 0.3333, 0.2222], ["H", 0.3333, 1.0, 0.2428], ["H", 0.1667, 0.1667, 0.2428], ["H", 0.3333, 0.5, 0.2428], ["H", 0.5, 0.8333, 0.2428], ["H", 0.6667, 0.6667, 0.2428], ["H", 0.6667, 0.1667, 0.2428], ["H", 0.8333, 0.5, 0.2428], ["H", 0.0, 0.8333, 0.2428], ["H", 1.0, 0.3333, 0.2428], ["O", 0.1671, 0.8957, 0.6037], ["B", 0.3726, 0.6429, 0.6816], ["B", 0.9116, 0.9725, 0.8977], ["B", 0.3266, 0.3517, 0.7818], ["O", 0.857, 0.8485, 0.7698], ["O", 0.7219, 0.8503, 0.9637], ["O", 0.194, 0.3729, 0.9639], ["O", 0.6822, 0.0931, 0.9234], ["B", 0.2838, 0.3931, 0.9084], ["B", 0.6592, 0.0981, 0.6129], ["O", 0.5291, 0.0155, 0.6024], ["O", 0.9839, 0.4589, 0.9617], ["O", 0.2647, 0.124, 0.7283], ["O", 0.1439, 0.7682, 0.6625], ["Ca", 0.9827, 0.2565, 0.9376], ["B", 0.3731, 0.3202, 0.61], ["O", 0.3557, 0.3457, 0.8936], ["O", 0.4599, 0.4545, 0.6022], ["O", 0.3486, 0.4917, 0.9281], ["Ca", 0.9071, 0.8481, 0.8339], ["O", 0.6707, 0.349, 0.6011], ["O", 0.9154, 0.3958, 0.9167], ["Ca", 0.1877, 0.9623, 0.6895], ["O", 0.5445, 0.2992, 0.6417], ["Ca", 0.4305, 0.6095, 0.8388], ["O", 0.9732, 0.1195, 0.8985], ["B", 0.9548, 0.4943, 0.9359], ["O", 0.8394, 0.908, 0.9227], ["O", 0.7907, 0.1478, 0.9649], ["B", 0.992, 0.7108, 0.9529], ["O", 0.414, 0.0278, 0.7213], ["O", 0.1263, 0.5133, 0.7788], ["B", 0.0696, 0.2384, 0.8821], ["O", 0.0254, 0.7176, 0.7766], ["B", 0.8465, 0.8752, 0.7066], ["O", 0.9748, 0.9157, 0.7101], ["B", 0.0501, 0.4224, 0.8533], ["O", 0.9421, 0.4464, 0.8458], ["O", 0.4462, 0.0137, 0.8524], ["O", 0.523, 0.6515, 0.8858], ["O", 0.6126, 0.9679, 0.8309], ["Ca", 0.0473, 0.2036, 0.8214], ["O", 0.7949, 0.6678, 0.6009], ["O", 0.5419, 0.5038, 0.9656], ["Ca", 0.1797, 0.6336, 0.7394], ["O", 0.8385, 0.9598, 0.6367], ["B", 0.6087, 0.4446, 0.9502], ["B", 0.6311, 0.2823, 0.6248], ["O", 0.6082, 0.1458, 0.7765], ["O", 0.0261, 0.0078, 0.5983], ["O", 0.6288, 0.4844, 0.9243], ["B", 0.6649, 0.0833, 0.9515], ["O", 0.6827, 0.1933, 0.632], ["O", 0.3747, 0.8444, 0.7507], ["O", 0.3567, 0.717, 0.7011], ["O", 0.1809, 0.8392, 0.7289], ["B", 0.8968, 0.6256, 0.7775], ["Ca", 0.7862, 0.2899, 0.8811], ["B", 0.5356, 0.9566, 0.8555], ["O", 0.5126, 0.2699, 0.7326], ["O", 0.8697, 0.694, 0.9638], ["O", 0.3434, 0.198, 0.5989], ["O", 0.6664, 0.7813, 0.8292], ["B", 0.3994, 0.1463, 0.7276], ["B", 0.0236, 0.6662, 0.6529], ["O", 0.9622, 0.6669, 0.6295], ["Ca", 0.1297, 0.6556, 0.8154], ["B", 0.2988, 0.6245, 0.6311], ["B", 0.9824, 0.5032, 0.69], ["B", 0.8745, 0.5305, 0.8477], ["B", 0.8273, 0.6492, 0.6269], ["O", 0.7728, 0.5288, 0.7776], ["O", 0.4031, 0.3902, 0.8477], ["O", 0.3957, 0.5355, 0.6844], ["B", 0.0968, 0.4319, 0.6129], ["O", 0.9078, 0.8978, 0.8771], ["O", 0.2299, 0.3801, 0.7938], ["O", 0.0131, 0.4659, 0.6007], ["O", 0.7542, 0.4629, 0.8617], ["O", 0.1223, 0.8005, 0.963], ["O", 0.6367, 0.0432, 0.8779], ["B", 0.2388, 0.5149, 0.7895], ["O", 0.9912, 0.2885, 0.8655], ["O", 0.7201, 0.8377, 0.704], ["O", 0.1197, 0.3196, 0.6037], ["O", 0.0118, 0.4729, 0.7121], ["O", 0.645, 0.3544, 0.9623], ["O", 0.3582, 0.6271, 0.9643], ["B", 0.3198, 0.9027, 0.7342], ["B", 0.1559, 0.2662, 0.6278], ["B", 0.2527, 0.1201, 0.8083], ["O", 0.3252, 0.0956, 0.8276], ["O", 0.2894, 0.3068, 0.6327], ["O", 0.3504, 0.6339, 0.7986], ["B", 0.3079, 0.3161, 0.866], ["O", 0.1487, 0.3483, 0.9026], ["O", 0.672, 0.8374, 0.6021], ["B", 0.4457, 0.2124, 0.6624], ["O", 0.3816, 0.0719, 0.6605], ["Ca", 0.3334, 0.8923, 0.6353], ["O", 0.7767, 0.0862, 0.6038], ["O", 0.4227, 0.2907, 0.6797], ["B", 0.711, 0.9208, 0.8285], ["O", 0.8464, 0.0174, 0.8235], ["O", 0.0453, 0.1765, 0.6428], ["O", 0.3033, 0.8767, 0.8153], ["O", 0.5369, 0.0162, 0.9626], ["O", 0.9366, 0.654, 0.835], ["O", 0.9719, 0.0208, 0.9627], ["O", 0.7458, 0.627, 0.6479], ["O", 0.6283, 0.8419, 0.7634], ["O", 0.9493, 0.5337, 0.6673], ["Ca", 0.5913, 0.4891, 0.8808], ["Ca", 0.3847, 0.3712, 0.7175], ["B", 0.9814, 0.0336, 0.639], ["O", 0.114, 0.047, 0.8039], ["B", 0.7643, 0.9526, 0.6144], ["O", 0.1803, 0.5026, 0.8452], ["B", 0.6212, 0.9946, 0.9035], ["O", 0.7193, 0.1123, 0.735], ["O", 0.5574, 0.8536, 0.9088], ["O", 0.4628, 0.8068, 0.8643], ["B", 0.355, 0.9891, 0.8318], ["Ca", 0.4779, 0.8762, 0.7914], ["O", 0.1781, 0.4964, 0.6351], ["O", 0.9786, 0.6265, 0.9312], ["Ca", 0.5255, 0.5001, 0.6535], ["O", 0.1652, 0.2238, 0.8631], ["B", 0.513, 0.7671, 0.8856], ["B", 0.7418, 0.8438, 0.7674], ["Ca", 0.5597, 0.8898, 0.7208], ["B", 0.849, 0.9281, 0.9502], ["Ca", 0.0823, 0.9413, 0.7559], ["B", 0.0886, 0.9505, 0.6136], ["O", 0.3371, 0.2379, 0.792], ["O", 0.4139, 0.4277, 0.7624], ["O", 0.3278, 0.689, 0.6062], ["O", 0.3782, 0.6941, 0.6529], ["B", 0.6665, 0.1356, 0.7552], ["Ca", 0.5662, 0.3351, 0.7743], ["B", 0.2966, 0.4977, 0.9532], ["Ca", 0.5928, 0.6767, 0.9325], ["O", 0.0633, 0.9678, 0.6408]]}, "definitions": "The barrier for holes is the channel's valence edge less the insulator's, and that for electrons is the insulator's conduction edge less the channel's. By our own rule, the glass's valence edge passes over one filled level for every 20 anions, which in oxides usually puts it 0.2 to 0.7 eV under the highest, and with nitrogen can put it further. Its conduction edge passes over up to as many empty levels that are spread over fewer than ten atoms.", "run_times": ["r²SCAN and HSE06 on the channel's crystal (4 atoms): 11 s on 16 vCPUs (Intel Xeon).", "melt, quench and vibrations of the glass with PET-MAD, 6 runs (127 atoms): 3,410 to 4,682 s each on 4 vCPUs (AMD EPYC).", "r²SCAN relaxation of the glass in the DFT code, 6 runs (127 atoms): 253 to 1,077 s each on 16 vCPUs (AMD EPYC, Intel Xeon).", "levels of the glass in the DFT code, once with HSE06 and twice with dielectric-dependent PBE0, 6 runs (127 atoms): 277 to 637 s each on 16 vCPUs (AMD EPYC, Intel Xeon).", "melt and quench of the insulator on the channel with PET-MAD, 10 runs (311 atoms): 956 to 3,292 s each on 16 vCPUs (AMD EPYC, Intel Xeon).", "r²SCAN relaxation of the stack in the DFT code, 10 runs (401 atoms): 526 to 1,733 s each on 16 vCPUs (AMD EPYC, Intel Xeon)."]}